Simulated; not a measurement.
{"series": "Mo through sheets with a six-atom hole (one ring)", "what_changes": "the sheet", "about": "These values are gathered from the members' own records, and the series may have further members that aren't given here. A pair of members is compared in the methods that have both. The methods disagree on it if two put it in opposite orders, each by more than any stated margin, and it's otherwise too close to tell if one is within that margin. Signs are counted likewise. A percentage is null where the mean size is within the margin. Agreement between methods doesn't show that they're right.", "quantities": [{"quantity": "the barrier for one neutral atom to pass through, from where it lands on the upper face (0 where it falls into the opening; a low one can hide a deep trap, as it leaves out the energy to get away), in eV", "methods_and_checks": ["Plane-wave PAW DFT in our DFT code, on a neutral, free-standing sheet. r²SCAN+rVV10 (in TaS₂ and NbS₂, rev-vdW-DF2) relaxed the minima and paths, which the learned potential PET-MAD-S 1.6 proposed, and the other functionals are single points at its structures. The barriers are unchecked, as we found no measured one for a metal's passage through a known opening. Against related measurements, mostly on supported sheets or bulk crystals, r²SCAN+rVV10 missed two of our marks. Taking a top under the free atom's energy plus 0.3 eV as passable, it gave 4 of 5 reported outcomes (3 of them inferred with DFT's help), but not the only one that was blocked, Au at bilayer silica. For K on graphene it gave a binding 46% (0.46 eV) stronger, and a height just over 7% lower, than those on graphite, against marks of 25% and 7%. It met our marks on 6 bond lengths in graphene's holes (1.2% off on average; 4 are EXAFS fits of N-doped carbon powders) and on adatoms' sites and magnetism (5 of 6 right, but not Co's site). The search can miss a lower path or minimum. A second one, with other random starts and twice the effort, moved 5 of 58 random cases' barriers by over 0.1 eV: one down by 0.4 eV (53%), and four up by 8 to 14%. Another learned potential led DFT to a barrier over 0.1 eV lower in 2 of 27 (by 4 to 5%), and to such a deeper minimum in 1 of 28 (by 7% of its binding). Cells about twice as large moved 10 barriers by 0.05 eV on average (1.5% of their mean, but 45% of the smallest), and their binding energies by up to 7%, though the cases that depend most on the k-mesh weren't among them. In 4 cases VASP, on the same structures, differed by up to 0.02 eV in the barrier (at most 8%) and up to 0.13 eV in the binding energy (29% of that one)."], "members": [{"member": "graphene", "note": "From above the atom relaxes as far as it does from below, so no barrier was found on the way in. What holds it back is the depth of its minimum. In r²SCAN+rVV10 the opening holds the atom 7.0 eV more tightly than the perfect sheet does, so getting away costs more than passing.", "r²SCAN+rVV10": 0.0}, {"member": "monolayer h-BN", "note": "From above the atom relaxes as far as it does from below, so no barrier was found on the way in. What holds it back is the depth of its minimum. In r²SCAN+rVV10 the opening holds the atom 5.4 eV more tightly than the perfect sheet does, so getting away costs more than passing.", "r²SCAN+rVV10": 0.0}]}, {"quantity": "the atom's binding energy in the deepest minimum that was found at the opening with the sheet's atoms in their places, from the free atom (positive where it binds), in eV", "methods_and_checks": ["Plane-wave PAW DFT in our DFT code, on a neutral, free-standing sheet. r²SCAN+rVV10 (in TaS₂ and NbS₂, rev-vdW-DF2) relaxed the minima and paths, which the learned potential PET-MAD-S 1.6 proposed, and the other functionals are single points at its structures. The barriers are unchecked, as we found no measured one for a metal's passage through a known opening. Against related measurements, mostly on supported sheets or bulk crystals, r²SCAN+rVV10 missed two of our marks. Taking a top under the free atom's energy plus 0.3 eV as passable, it gave 4 of 5 reported outcomes (3 of them inferred with DFT's help), but not the only one that was blocked, Au at bilayer silica. For K on graphene it gave a binding 46% (0.46 eV) stronger, and a height just over 7% lower, than those on graphite, against marks of 25% and 7%. It met our marks on 6 bond lengths in graphene's holes (1.2% off on average; 4 are EXAFS fits of N-doped carbon powders) and on adatoms' sites and magnetism (5 of 6 right, but not Co's site). The search can miss a lower path or minimum. A second one, with other random starts and twice the effort, moved 5 of 58 random cases' barriers by over 0.1 eV: one down by 0.4 eV (53%), and four up by 8 to 14%. Another learned potential led DFT to a barrier over 0.1 eV lower in 2 of 27 (by 4 to 5%), and to such a deeper minimum in 1 of 28 (by 7% of its binding). Cells about twice as large moved 10 barriers by 0.05 eV on average (1.5% of their mean, but 45% of the smallest), and their binding energies by up to 7%, though the cases that depend most on the k-mesh weren't among them. In 4 cases VASP, on the same structures, differed by up to 0.02 eV in the barrier (at most 8%) and up to 0.13 eV in the binding energy (29% of that one)."], "members": [{"member": "graphene", "r²SCAN+rVV10": 7.34, "HSE06+rVV10": 7.47, "rev-vdW-DF2": 8.7, "RPBE": 7.82}, {"member": "monolayer h-BN", "r²SCAN+rVV10": 5.65, "HSE06+rVV10": 5.56, "rev-vdW-DF2": 6.03, "RPBE": 5.37}], "agreement": {"margin": 0.1, "all methods": {"on_each_member's_sign": {"agree": 2, "disagree": 0}, "on_each_pair's_order": {"agree": 1, "disagree": 0}}, "HSE06+rVV10 against r²SCAN+rVV10": {"on_each_member's_sign": {"agree": 2, "disagree": 0}, "on_each_pair's_order": {"agree": 1, "disagree": 0}, "mean_difference": 0.02, "mean_absolute_difference_as_percent_of_the_mean_size": 1.7, "mean_absolute_difference_in_changes_between_members_as_percent_of_their_mean_size": 13.0}, "rev-vdW-DF2 against r²SCAN+rVV10": {"on_each_member's_sign": {"agree": 2, "disagree": 0}, "on_each_pair's_order": {"agree": 1, "disagree": 0}, "mean_difference": 0.87, "mean_absolute_difference_as_percent_of_the_mean_size": 13.4, "mean_absolute_difference_in_changes_between_members_as_percent_of_their_mean_size": 58.0}, "RPBE against r²SCAN+rVV10": {"on_each_member's_sign": {"agree": 2, "disagree": 0}, "on_each_pair's_order": {"agree": 1, "disagree": 0}, "mean_difference": 0.1, "mean_absolute_difference_as_percent_of_the_mean_size": 5.9, "mean_absolute_difference_in_changes_between_members_as_percent_of_their_mean_size": 45.0}}}]}